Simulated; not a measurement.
{"property": "hyperfine couplings of a paramagnetic defect, as ESR and ENDOR would see them", "host": "silicon", "formula": "Si", "defect": "Au on a site of Si next to an interstitial H", "symbol": "Au_Si–H_i", "charge": -1, "spin_S": "1/2", "method": "Every coupling is calculated by DFT, and not measured, in the plane-wave PAW program VASP 6.6.1 (a patched build), with the tensors as in Szász, Hornos, Marsman and Gali (Phys. Rev. B 88, 075202). Each is under its method's name: the screened hybrid HSE06; DD-PBE0, an unscreened hybrid with a share of 1/ε∞ = 0.089 of exact exchange (with ε∞ from HSE06 in our DFT code); the meta-GGA r²SCAN; or the GGA PBEsol. With less exact exchange a trapped carrier tends to spread further. The cell has 216 sites, on r²SCAN's lattice from our DFT code, with the Γ point alone, a cutoff of 400 eV and the PAW files Au, H and Si_GW. The starting structure and the spin came from an earlier search over sites, shapes and spins, in r²SCAN and HSE06 in our DFT code. That state was first relaxed more tightly in HSE06 in that program. HSE06 relaxed it at that spin, aiming at forces under 0.05 eV/Å. Each method was then made self-consistent at that one structure and spin, from HSE06's orbitals. To show the one k-point's error, which is probably smaller in the hybrids, PBEsol was also run on a 2×2×2 Monkhorst–Pack mesh. The contact term includes VASP's perturbative term for the core's polarisation at Au, which VASP finds with a GGA's potential in every method. It leaves out the frozen core's polarisation at Si. No quadrupole coupling is given for Au, as the field gradient there depends too much on the PAW file or on spin–orbit coupling. The calculation is scalar-relativistic, with no spin–orbit coupling, and so has no g shift and no orbital term. It has no vibrations either. Nuclear spins, moments and abundances are from EasySpin's table, after Stone (IAEA INDC(NDS)-0658 and 0650).", "lab_check": "For transition-metal guests' own nuclei, the method missed its check against 28 measured couplings: HSE06's median error in a coupling's size was 39%, with 8 within 30%. DD-PBE0's was 39%, r²SCAN's 51% and PBEsol's 48%. Even the 16 d³ and d⁵ ions of V to Fe, which have little orbital moment, were all too small in size in HSE06, by 30 to 57%. The 5 d⁷ and d⁸ ions of Co, Ni and Cu, whose orbital term is left out, were all too large, by 15 to 216%. For nuclei other than transition-metal guests' own, the method passed its check against 73 measured couplings of 45 centres: HSE06's median error in a coupling's size was 7%, with 65 within 30%. DD-PBE0's was 7%, r²SCAN's 10% and PBEsol's 19%. HSE06's median error in 16 measured quadrupole couplings' sizes was 8%, and 58 of 71 centres had the point group of their source's model. Signs weren't checked, and many of the measured values were read from abstracts or from others' tables. Another 8 measured centres have no finished calculation.", "known_error": "In tests in HSE06 on a few centres, the largest coupling of the atom with the most spin changed by up to 7% in a cell twice as large (5 centres, in SiC, AlN, Si₃N₄ and HfO₂), by up to 3% with a higher cutoff and finer grids (9 centres), and by under 1% when relaxed further (10). In the first two of those tests, weaker couplings changed by up to 11% and 6%. All of those were at the Γ point. For five more centres in smaller cells of InGaZnO₄, In₂O₃ and ZnO, three of them at a mean-value point, the higher cutoff and finer grids changed none by over 4%. In narrower gaps the spin reaches further, and the errors are larger: for Se⁺ in Si, in PBEsol, 512 sites on a mesh changed the nearest Si's coupling by about 20%, and a weaker one by over a factor of two. Each PAW file was tested on a few small radicals or free ions, against all-electron X2C in PySCF in the same functional, with the coupling's operator by our own code. Each isotope below has VASP's error in a for the worst test with s-like spin, and for the worst with pure p or d spin, whose a comes from polarisation alone, where there was such a test. Those errors are percentages of the all-electron HSE06 value, and a positive one lies on the side away from zero. With p or d spin, much of r²SCAN's and PBEsol's difference from HSE06 in a is this error in the core's treatment, so b and the atoms' spins compare the functionals more fairly. The field gradients weren't tested in that way. Quadrupole couplings of B, Zn, Ga, Ge and In may be somewhat off. Searching 61 defects again, with three times the random moves, found a lower state at 7 of their 183 stable charges (4%).", "definitions": "Couplings are for H = S·A·I, with the state's whole spin S, and include the sign of the isotope's magnetic moment. The isotropic part a is the contact term. The axial part b is half of the dipolar principal value of largest size, so an axial tensor has a + 2b along its axis and a − b across it. At g = 2, 28.0 MHz splits a line by 1 mT. Vzz is the electric field gradient's principal value of largest size, and η is |Vxx − Vyy|/|Vzz|. In the methods other than HSE06, b and Vzz are from the principal values whose axes lie nearest to HSE06's. An atom's spin is the net spin, in electrons, of all the space that is nearer to it than to any other atom, so a vacancy's is shared among its neighbours. The parts by angular momentum are those within its PAW sphere, which misses much of a diffuse orbital and can take in some of a neighbour's. Places are in Å from the defect's middle. They and the axes are in the Cartesian frame of the primitive cell below. A small v is a vacancy.", "notes": ["Spin lies in the d shell of Au. Except in high-spin d⁵ and octahedral d³, the missing orbital term can change its couplings by up to a factor of three, or even their sign."], "structure_in_HSE06": {"in_words": "One Au lies on a 4-fold site of Si, with 1 H at 1.62 Å and 4 Si at 2.39 to 2.48 Å. One H lies between the sites, with 1 Au at 1.62 Å and 5 Si at 2.40 to 2.77 Å. Those two atoms are 1.62 Å apart.", "atoms_as_element_x_y_z_spin": ["Au -0.42 0.42 -0.55 0.16", "H 0.42 -0.42 0.55 0.02", "Si -1.74 1.74 -2.04 0.02", "Si -1.89 -1.06 0.65 0.04", "Si 1.06 1.89 0.65 0.04", "Si 0.95 -0.95 -2.11 0.28", "Si -0.49 -2.33 2.03 0.00", "Si 2.33 0.49 2.03 0.00", "Si 0.92 -0.92 3.33 0.00", "Si 2.28 -2.28 -0.72 0.02", "Si 0.91 -3.64 0.66 0.00", "Si 3.64 -0.91 0.66 0.00"]}, "spin_on_all_atoms_by_element": {"HSE06": {"Au": 0.16, "H": 0.02, "Si": 0.82}, "DD-PBE0": {"Au": 0.15, "H": 0.02, "Si": 0.83}, "r²SCAN": {"Au": 0.15, "H": 0.02, "Si": 0.83}, "PBEsol": {"Au": 0.14, "H": 0.02, "Si": 0.84}, "PBEsol on the mesh": {"Au": 0.14, "H": 0.02, "Si": 0.84}}, "isotopes": {"¹⁹⁷Au": {"I": "3/2", "γ/2π_MHz/T": 0.741, "Q_barn": 0.547, "natural_abundance_percent": 100.0, "tests_on_radicals": {"with pure d spin": {"all_electron_a_in_HSE06_MHz": -179, "VASP's_error_percent": {"HSE06": -9, "PBEsol": 14}}, "with s-like spin": {"all_electron_a_in_HSE06_MHz": 2786, "VASP's_error_percent": {"HSE06": 5, "r²SCAN": 8, "PBEsol": 12}}, "VASP's_error_in_b_in_HSE06_percent": 25}}, "¹H": {"I": "1/2", "γ/2π_MHz/T": 42.577, "natural_abundance_percent": 99.9885, "tests_on_radicals": {"with s-like spin": {"all_electron_a_in_HSE06_MHz": 1440, "VASP's_error_percent": {"HSE06": 0, "r²SCAN": 1, "PBEsol": 0}}}}, "²⁹Si": {"I": "1/2", "γ/2π_MHz/T": -8.465, "natural_abundance_percent": 4.6832, "tests_on_radicals": {"with s-like spin": {"all_electron_a_in_HSE06_MHz": -416, "VASP's_error_percent": {"HSE06": 1, "r²SCAN": -5, "PBEsol": 2}}, "with pure p spin": {"all_electron_a_in_HSE06_MHz": -145, "VASP's_error_percent": {"HSE06": 3, "r²SCAN": -15, "PBEsol": 8}}, "VASP's_error_in_b_in_HSE06_percent": -1}}}, "about_the_shells": "No symmetry was imposed on the runs. The approximate point group has those of the crystal's operations that keep the nearby atoms within 0.07 Å (0.2 Å in a flexible network, if its bonds match), and the main spins and their couplings within 15%, in HSE06 or on a mesh if one was run. Spins and tensors are averaged over it, since the supercell and its k-point often have less symmetry than the defect. Where they split like nuclei by more than that, the group found is too low. A shell is the nuclei of one element that lie about as far from the defect's middle and whose principal values match within about 5% of the largest, by symmetry or by chance. Its values are their mean, and its place, neighbours and axis are those of one of them. Only the defect's own atoms, those with the most spin and the most strongly coupled are given, and none that lies nearly as close to the defect's image in the next cell. The values are for one frozen structure, whose spin can be gathered on fewer atoms than ESR finds. A real centre that hops or tunnels between like distortions shows their average, and one on another of the host's sites may differ.", "approximate_point_group": "Cs", "shells": [{"nucleus": "¹⁹⁷Au", "count": 1, "role": "the defect's own", "place_Å": "-0.42 0.42 -0.55", "from_the_nearest_atom_with_the_most_spin_Å": 2.48, "neighbours": "1 H at 1.62 Å and 4 Si at 2.39 to 2.48 Å", "spin_on_each_atom": {"HSE06": 0.163, "DD-PBE0": 0.152, "r²SCAN": 0.154, "PBEsol": 0.135, "PBEsol on the mesh": 0.14}, "spin_in_its_sphere_in_HSE06": {"s": -0.001, "p": 0.078, "d": 0.038}, "isotropic_a_MHz": {"HSE06": -20.0, "DD-PBE0": -12.5, "r²SCAN": -20.9, "PBEsol": -2.46, "PBEsol on the mesh": -2.72}, "core's_part_of_a_in_HSE06_MHz": -4.38, "axial_b_MHz": {"HSE06": 19.1, "DD-PBE0": 17.5, "r²SCAN": 18.0, "PBEsol": 15.3, "PBEsol on the mesh": 15.4}, "principal_values_in_HSE06_MHz": [-41.0, -37.2, 18.2], "axis_of_b_in_HSE06": "-0.52 0.52 0.68"}, {"nucleus": "¹H", "count": 1, "role": "the defect's own", "place_Å": "0.42 -0.42 0.55", "from_the_nearest_atom_with_the_most_spin_Å": 2.77, "neighbours": "1 Au at 1.62 Å", "spin_on_each_atom": {"HSE06": 0.021, "DD-PBE0": 0.02, "r²SCAN": 0.019, "PBEsol": 0.019, "PBEsol on the mesh": 0.019}, "spin_in_its_sphere_in_HSE06": {"s": -0.003}, "isotropic_a_MHz": {"HSE06": -10.7, "DD-PBE0": -7.8, "r²SCAN": -8.72, "PBEsol": -4.95, "PBEsol on the mesh": -4.94}, "axial_b_MHz": {"HSE06": -1.8, "DD-PBE0": -1.63, "r²SCAN": -1.65, "PBEsol": -1.4, "PBEsol on the mesh": -1.39}, "principal_values_in_HSE06_MHz": [-14.3, -10.0, -7.85], "axis_of_b_in_HSE06": "0.71 0.71 0.00"}, {"nucleus": "²⁹Si", "count": 1, "role": "the one with the most spin in HSE06", "place_Å": "0.95 -0.95 -2.11", "neighbours": "3 Si at 2.34 Å and 1 Au at 2.48 Å", "spin_on_each_atom": {"HSE06": 0.284, "DD-PBE0": 0.255, "r²SCAN": 0.27, "PBEsol": 0.214, "PBEsol on the mesh": 0.216}, "spin_in_its_sphere_in_HSE06": {"s": 0.02, "p": 0.11}, "isotropic_a_MHz": {"HSE06": -161, "DD-PBE0": -137, "r²SCAN": -161, "PBEsol": -113, "PBEsol on the mesh": -123}, "axial_b_MHz": {"HSE06": -35.3, "DD-PBE0": -31.8, "r²SCAN": -33.3, "PBEsol": -26.7, "PBEsol on the mesh": -26.5}, "principal_values_in_HSE06_MHz": [-232, -126, -126], "axis_of_b_in_HSE06": "-0.57 0.57 0.59"}, {"nucleus": "²⁹Si", "count": 2, "place_Å": "3.66 -0.92 -4.79", "from_the_nearest_atom_with_the_most_spin_Å": 3.81, "neighbours": "4 Si at 2.36 Å", "spin_on_each_atom": {"HSE06": 0.03, "DD-PBE0": 0.03, "r²SCAN": 0.031, "PBEsol": 0.029, "PBEsol on the mesh": 0.03}, "spin_in_its_sphere_in_HSE06": {"s": 0.003, "p": 0.012, "d": 0.001}, "isotropic_a_MHz": {"HSE06": -22.2, "DD-PBE0": -20.8, "r²SCAN": -25.3, "PBEsol": -20.4, "PBEsol on the mesh": -24.1}, "axial_b_MHz": {"HSE06": -4.02, "DD-PBE0": -4.01, "r²SCAN": -4.1, "PBEsol": -3.84, "PBEsol on the mesh": -3.65}, "principal_values_in_HSE06_MHz": [-30.2, -18.4, -17.9], "axis_of_b_in_HSE06": "-0.59 0.55 0.59"}, {"nucleus": "²⁹Si", "count": 1, "place_Å": "-3.13 3.13 -0.73", "from_the_nearest_atom_with_the_most_spin_Å": 5.93, "neighbours": "4 Si at 2.36 Å", "spin_on_each_atom": {"HSE06": 0.029, "DD-PBE0": 0.029, "r²SCAN": 0.03, "PBEsol": 0.029, "PBEsol on the mesh": 0.029}, "spin_in_its_sphere_in_HSE06": {"s": 0.003, "p": 0.011, "d": 0.001}, "isotropic_a_MHz": {"r²SCAN": -23.2, "PBEsol": -16.4, "PBEsol on the mesh": -22.0}, "axial_b_MHz": {"HSE06": -3.79, "DD-PBE0": -3.77, "r²SCAN": -3.88, "PBEsol": -3.62, "PBEsol on the mesh": -3.55}, "principal_values_in_HSE06_MHz": [-29.0, -18.0, -17.4], "axis_of_b_in_HSE06": "-0.56 0.56 0.61"}, {"nucleus": "²⁹Si", "count": 2, "place_Å": "-3.16 0.40 2.00", "from_the_nearest_atom_with_the_most_spin_Å": 5.96, "neighbours": "4 Si at 2.35 to 2.37 Å", "spin_on_each_atom": {"HSE06": 0.033, "DD-PBE0": 0.033, "r²SCAN": 0.033, "PBEsol": 0.033, "PBEsol on the mesh": 0.034}, "spin_in_its_sphere_in_HSE06": {"s": 0.002, "p": 0.011, "d": 0.002}, "isotropic_a_MHz": {"HSE06": -20.9, "DD-PBE0": -19.1, "r²SCAN": -22.9, "PBEsol": -17.8, "PBEsol on the mesh": -22.4}, "axial_b_MHz": {"HSE06": -3.89, "DD-PBE0": -3.83, "r²SCAN": -3.87, "PBEsol": -3.58, "PBEsol on the mesh": -3.55}, "principal_values_in_HSE06_MHz": [-28.6, -17.4, -16.5], "axis_of_b_in_HSE06": "-0.57 0.58 0.59"}, {"nucleus": "²⁹Si", "count": 1, "place_Å": "3.65 -3.65 -2.06", "from_the_nearest_atom_with_the_most_spin_Å": 3.83, "neighbours": "4 Si at 2.36 Å", "spin_on_each_atom": {"HSE06": 0.028, "DD-PBE0": 0.028, "r²SCAN": 0.028, "PBEsol": 0.028, "PBEsol on the mesh": 0.028}, "spin_in_its_sphere_in_HSE06": {"s": 0.002, "p": 0.011, "d": 0.001}, "isotropic_a_MHz": {"HSE06": -20.5, "DD-PBE0": -19.1, "r²SCAN": -22.9, "PBEsol": -18.3, "PBEsol on the mesh": -22.1}, "axial_b_MHz": {"HSE06": -3.74, "DD-PBE0": -3.75, "r²SCAN": -3.83, "PBEsol": -3.67, "PBEsol on the mesh": -3.42}, "principal_values_in_HSE06_MHz": [-28.0, -17.1, -16.5], "axis_of_b_in_HSE06": "0.58 -0.58 -0.57"}, {"nucleus": "²⁹Si", "count": 2, "place_Å": "-1.89 -1.06 0.65", "from_the_nearest_atom_with_the_most_spin_Å": 3.96, "neighbours": "3 Si at 2.31 to 2.35 Å, 1 H at 2.40 Å and 1 Au at 2.41 Å", "spin_on_each_atom": {"HSE06": 0.045, "DD-PBE0": 0.043, "r²SCAN": 0.042, "PBEsol": 0.04, "PBEsol on the mesh": 0.042}, "spin_in_its_sphere_in_HSE06": {"s": 0.001, "p": 0.014, "d": 0.003}, "isotropic_a_MHz": {"PBEsol": -2.99, "PBEsol on the mesh": -5.59}, "axial_b_MHz": {"HSE06": -5.21, "DD-PBE0": -4.91, "r²SCAN": -4.95, "PBEsol": -4.47, "PBEsol on the mesh": -4.49}, "principal_values_in_HSE06_MHz": [-13.8, 2.23, 1.4], "axis_of_b_in_HSE06": "-0.67 -0.29 0.69"}], "agreement_between_methods": {"about": "Each is against HSE06. The overlap is 1 − Σ|s − s′|/Σ(|s| + |s′|) over all atoms, and is 1 where their spins are the same. The counts and the mean are over the shells above that have a principal value of 5 MHz or more in HSE06, and the mean is of the changes' sizes, in the principal value whose axis lies nearest to that of HSE06's largest.", "DD-PBE0": {"overlap_of_the_atoms'_spins": 0.96, "shells_with_the_same_sign_of_a": "8 of 8", "same_strongest_shell": true, "mean_change_in_the_largest_principal_value_percent": 12}, "r²SCAN": {"overlap_of_the_atoms'_spins": 0.96, "shells_with_the_same_sign_of_a": "8 of 8", "same_strongest_shell": true, "mean_change_in_the_largest_principal_value_percent": 7}, "PBEsol": {"overlap_of_the_atoms'_spins": 0.89, "shells_with_the_same_sign_of_a": "8 of 8", "same_strongest_shell": true, "mean_change_in_the_largest_principal_value_percent": 24}}, "host_crystal": {"space_group": "Fd-3m", "primitive_cell_Å": ["0.0000 2.7221 -2.7221", "-2.7221 -2.7221 0.0000", "0.0000 2.7221 2.7221"], "supercell_matrix": [[-3, -6, -3], [-3, 0, 3], [-3, 0, -3]], "nearest_image_Å": 16.3}, "run_times": ["a rough start in PBEsol or PBEsol+U, an HSE06 relaxation, and the couplings in HSE06 and then in the three other methods, and in PBEsol on a mesh, in VASP (217 atoms): 4,415 s on 32 vCPUs (Intel Xeon)."]}